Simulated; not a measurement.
{"formula": "Na2TlNpS4", "space_group": "P2/m", "property": "relaxed structure and formation energy", "method": {"name": "r²SCAN", "program": "dft", "known_error": "On compounds of Pa to Cm in our tests, with or without rVV10, it missed over 50 measured formation enthalpies by 0.07 to 0.08 eV per atom and 147 volumes by 2.2% on average."}, "notes": ["A learned potential took the relaxation's first steps, and DFT finished it. No distortion of lower symmetry was looked for, except any that an order of spins or orbitals brings, so the crystal may be unstable against one.", "The values with spin–orbit coupling rest on a further run, with no atom moved and the spins started along c. All the others leave it out. With Pa to Cm we haven't tested the coupling's effect on the formation energy against measurement, and it can differ much between functionals and between programs.", "The hull is built from a list of measured and predicted phases of these elements, in the same method. Most of those were relaxed by a learned potential and then loosely by DFT, which in a few left the potential's cell as it was.", "In our tests the cohesive energies of Th to Cm missed by up to 1 eV per atom.", "Without spin–orbit coupling, which lowers free atoms of Tl, Pb, Bi and Po, the cohesive energy is too high.", "A label such as Na1 counts that element's sites, in the structure's order.", "The formation energy is relative to bcc Na, hcp Tl, α-Np and orthorhombic S₈.", "Our list of phases has no other structure of this formula, so none was compared.", "A partly filled 5f shell has several states in r²SCAN, and a calculation can end in one that is up to 0.1 eV per atom above the lowest, with another gap and another ranking of the magnetic orders.", "The moments on neptunium are the spins alone, without the orbital moment, which opposes the spin and is usually as large or larger. The real moments on neptunium, and their order, may be quite different, or they may vanish.", "Neptunium has no stable isotope, so this crystal is radioactive.", "r²SCAN can choose the wrong magnetic order, or give one to a crystal that really has none."], "caution": "Some of these results are doubtful; see the notes after them.", "structure": {"cell": {"a": 6.916, "b": 4.058, "c": 7.423, "beta": 110.64}, "sites": [["Na", "1a", 0, 0, 0], ["Na", "1f", 0, 0.5, 0.5], ["Tl", "1e", 0.5, 0.5, 0], ["Np", "1g", 0.5, 0, 0.5], ["S", "2m", 0.2749, 0, 0.7079], ["S", "2n", 0.267, 0.5, 0.2775]], "relaxed_in": "r²SCAN", "before_relaxation": {"source": "a calculated one from the Alexandria database", "space_group": "P2/m", "cell": {"a": 6.956, "b": 4.057, "c": 7.619, "beta": 111.71}, "sites": [["Na", "1a", 0, 0, 0], ["Na", "1f", 0, 0.5, 0.5], ["Tl", "1e", 0.5, 0.5, 0], ["Np", "1g", 0.5, 0, 0.5], ["S", "2m", 0.2773, 0, 0.6959], ["S", "2n", 0.2714, 0.5, 0.2832]]}}, "values": {"formation_energy_eV_per_atom": -1.297, "energy_above_hull_meV_per_atom": 96, "cohesive_energy_eV_per_atom": 3.85, "band_gap_eV": 0.19, "gap_is_direct": false, "least_direct_gap_eV": 0.41, "density_g_per_cm3": 5.24, "volume_Å3_per_atom": 24.37, "magnetic_order": "antiferromagnetic", "kind_of_order_is_decided_in_this_method": true, "net_moment_μB_per_formula_unit": 0.0, "formation_energy_with_spin_orbit_eV_per_atom": -1.285, "band_gap_with_spin_orbit_eV": 0.24, "dimensions_of_bonding": 3, "is_polar": false, "nearest_neighbours_Å": {"Np–S": 2.55, "Na–S": 2.84, "Tl–S": 2.98}, "neighbours": {"Na1": "6 S (4 at 3.01 and 2 at 3.35 Å) [NaS₆ octahedron, uneven bonds, angles 85 to 95°]", "Na2": "6 S (4 at 2.84 and 2 at 2.88 Å) [NaS₆ octahedron, angles 83 to 97°]", "Tl": "6 S (4 at 2.98 and 2 at 3.03 Å) [TlS₆ octahedron, angles 77 to 103°]", "Np": "6 S (2 at 2.55 and 4 at 2.75 Å) [NpS₆ octahedron, angles 85 to 95°]", "S1": "1 Np at 2.55 Å, 3 Na (2 at 2.84 and 1 at 3.35 Å) and 2 Tl at 2.98 Å", "S2": "2 Np at 2.75 Å, 3 Na (1 at 2.88 and 2 at 3.01 Å) and 1 Tl at 3.03 Å"}, "lowest_mixture_of_other_formulas": [{"formula": "Na2NpS3", "space_group": "C2/m", "share_of_atoms": 0.75, "formation_energy_eV_per_atom": -1.746, "structure_is_by_analogy": true}, {"formula": "Tl4S3", "space_group": "P2_1/c", "share_of_atoms": 0.188, "formation_energy_eV_per_atom": -0.382, "structure_is_from": "the Materials Project"}, {"formula": "Tl2S5", "space_group": "P2_12_12_1", "share_of_atoms": 0.062, "formation_energy_eV_per_atom": -0.201, "structure_is_from": "the Materials Project"}], "energy_above_that_mixture_meV_per_atom": 96}, "notes_on_the_results": {"notes": ["Through its 6 S, Na1 shares edges with 6 Na, 4 Tl and 2 Np, and corners with 6 Np. Through its 6 S, Na2 shares edges with 6 Na, 2 Tl and 4 Np, and corners with 6 Tl. Through its 6 S, Tl shares edges with 6 Na, 2 Tl and 4 Np, and corners with 6 Na. Through its 6 S, Np shares edges with 6 Na, 4 Tl and 2 Np, and corners with 6 Na.", "Its gap is called direct or indirect in the zone of the magnetic cell, which is 4 times as large as the crystal's primitive cell and folds its bands. r²SCAN puts the filled 5f levels of neptunium too high and the empty ones too low, so the real gap may be much wider than r²SCAN's.", "Spin–orbit coupling changes the gap by at most a third, and on average narrows the direct gaps by under a third of the least one, so the bands are taken not to be inverted by it. Its band edges weren't searched for again with spin–orbit coupling, so its gap with that may be too wide."]}, "run_times": {"relaxation_and_ground_state": ["The learned potential PET-OMat, first guess at the structure, which DFT may not use (8 atoms): 7 s on 4 vCPUs (Intel Xeon).", "r²SCAN single point, 6 runs (8 atoms): from 15 s (100 k-points, light settings) to 43 s (140 k-points, spin-polarised, light settings) on 4 vCPUs (Intel Xeon), summing to 3.4 min.", "r²SCAN single point, 9 runs (spin-polarised): from 12 s to 53 s (both of those: 16 atoms, 48 k-points, light settings) on 16 vCPUs, summing to 4.0 min.", "r²SCAN relaxation, 6 runs (spin-polarised): from 20 s (8 atoms, 200 k-points, 2 steps) to 13 min (32 atoms, 30 k-points, 10 steps) on 16 vCPUs, summing to 22 min.", "r²SCAN single point with band energies, 4 runs (32 atoms, spin-polarised): from 79 s (18 k-points, bands at 9 k-points) to 5.2 min (60 k-points, bands at 88 k-points) on 16 vCPUs (Intel Xeon), summing to 16 min.", "r²SCAN+SOC single point with band energies (32 atoms, 18 k-points, bands at 9 k-points): 7.5 min on 16 vCPUs (AMD EPYC).", "Together these used 13 vCPU-hours."]}}